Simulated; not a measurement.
{"formula": "BaAuIn2Sn", "space_group": "I4mm", "property": "optical response and colour of a metal", "method": {"name": "r²SCAN", "program": "dft", "known_error": "In our tests on 21 metals, its reflectance near 633 nm missed the measured one by 4 percentage points in the median, but by 19 to 28 in copper, TiN and AuAl₂, and in an earlier test by 38 in VN."}, "notes": ["The spectrum is that of independent particles, without local fields or spin–orbit coupling. The free electrons' damping isn't calculated, but taken as 0.1 eV. The transitions between bands are smeared by 0.1 eV, and their lifetimes, which would smooth peaks and dips, are left out.", "A reflectance is a flat surface's at normal incidence, and the colour is that of its mirror reflection in daylight. They and ε are means over polarisations. The film is free-standing and has that mean ε, and the sunlight is AM1.5G. The sphere is far smaller than the wavelength, and a value for a range is a mean over photon energy. The dip is the lowest clear local minimum from 390 to 750 nm, and its place is only rough.", "r²SCAN puts the filled d bands of Au too high, so any transitions from them begin too low, in a true metal by some tenths of an eV.", "The lowest plasmon is taken as the first energy at which ε₁ rises through zero with an ε₂ under 2, or under 5 if that zero is sharp. The strongest peak of energy loss can lie far higher. Over 8 eV ε₁ often grazes zero, so the plasmon can be many eV wide, and another zero could have counted. Its energy hasn't been tested against measurement."], "values": {"unscreened_plasma_energy_of_free_electrons_eV": 4.56, "least_unscreened_plasma_energy_over_polarisations_eV": 3.26, "polarisation_of_plasmon_and_onset": "across c", "lowest_plasmon_eV": 10.96, "interband_onset_eV": null, "reflectance_percent": {"450 nm": 61, "550 nm": 56, "633 nm": 61, "650 nm": 61}, "permittivity_at_633_nm": {"ε1": -4.5, "ε2": 27}, "dip_in_reflectance": {"wavelength_nm": 520, "reflectance_percent": 56}, "interband_ε2": {"0.5 eV": 40, "0.75 eV": 16, "1 eV": 11, "1.25 eV": 21, "1.5 eV": 25, "2 eV": 24, "3 eV": 12, "5 eV": 4.6}, "plasmonic_quality_−ε1/ε2_at_633_nm": 0.17, "colour_CIELAB": {"L*": 81, "a*": 4, "b*": -2, "C*": 4}, "sunlight_absorbed_by_an_opaque_piece_percent": 41, "daylight_through_a_10_nm_film_percent": 20, "width_of_hyperbolic_range_eV": 0.04, "absorption_of_a_small_sphere_in_water_um2_per_um3": {"400 to 700 nm": 14, "700 to 1350 nm": 5.6}, "mean_interband_ε2_from_800_to_2500_nm": 19}, "structure": {"cell": {"a": 4.826, "c": 12.072}, "sites": [["Ba", "2a", 0, 0, 0], ["Au", "2a", 0, 0, 0.3765], ["In", "4b", 0, 0.5, 0.2582], ["Sn", "2a", 0, 0, 0.6039]], "relaxed_in": "r²SCAN", "starting_structure": "a calculated one from the Open Quantum Materials Database"}, "ground_state": {"method": "r²SCAN", "program": "dft", "energy_above_hull_meV_per_atom": 0, "magnetic_order": "none"}, "notes_on_the_results": {"notes": ["The free electrons' plasma energy is 4.56 eV (5.1 across c and 3.3 along c). The plasmon is given for light polarised across c, where the crystal conducts best. That polarisation's ε₁ first rises through zero at 1.18 eV, but with an ε₂ of 15 that is too damped to count as a plasmon. The lowest zero that is sharp, or has little loss, is the plasmon at 10.96 eV.", "Up to 8 eV, the mean ε₂ of the transitions between bands has a local peak of 29 at 1.8 eV. For light polarised across c, the ε₂ of the transitions between bands is already over 1 at 0.3 eV, the lowest energy that is looked at, so no onset is given. A clear window, in which it stays under 1 just above the plasmon, is looked for only where the plasmon lies under 5 eV.", "At 633 nm, depending on the polarisation, it reflects 63% across c and 58% along c, a contrast of 5 points.", "The absorption of a small sphere of it in water has no strong, clear peak between 0.5 and 5 eV, but rises to 105 μm² per μm³ by 5 eV. The sphere's plasmon needs ε₁ near −3.5 and a small ε₂.", "From 0.79 eV to 1.18 eV, ε₁ is negative for one polarisation and positive for another. But to count as hyperbolic it has to be larger in size than ε₂ in both, and no such range is 0.05 eV wide. Within that stretch it comes nearest at 0.96 eV, where ε is −14 + 11i across c and 16 + 13i along c."]}, "run_times": {"this_property": ["r²SCAN single point with independent-particle optics (5 atoms, 512 k-points, 44 empty bands, k·p interpolation between the k-points): 16 min on 4 vCPUs (AMD EPYC)."]}}